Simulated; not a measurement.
{"formula": "RhZnAl4", "space_group": "I4_1/amd", "property": "plasma frequency and Fermi velocity", "method": {"name": "r²SCAN", "program": "The DFT code and BoltzTraP2 26.3.1", "known_error": "In our tests on 28 metals, its plasma frequencies missed the measured ones by 13% in the median and were mostly too high, most of all in the magnets Fe and FeSn, at 1.7 and 2.6 times the measured."}, "notes": ["BoltzTraP2 interpolated the bands from 1590 irreducible k-points. The sums over the Fermi surface are at 300 K, without spin–orbit coupling. The plasma frequency is Drude's, unscreened. All electrons are taken to have one mean free path λ, which isn't calculated. Correlations that make electrons heavier are left out."], "structure": {"origin_choice": 2, "cell": {"a": 5.895, "c": 11.711}, "sites": [["Rh", "4a", 0, 0.75, 0.125], ["Zn", "4b", 0, 0.25, 0.375], ["Al", "16f", 0.2384, 0, 0]], "relaxed_in": "r²SCAN", "starting_structure": "a calculated one from the Alexandria database"}, "values": {"plasma_frequency_eV": 6.46, "rms_fermi_velocity_1e5_m_per_s": 8.76, "resistivity_times_mean_free_path_1e-16_ohm_m2": 10.8, "lowest_plasma_frequency_eV": 6.45, "highest_plasma_frequency_eV": 6.46, "resistivity_times_mean_free_path_along_best_axis_1e-16_ohm_m2": 10.7, "resistivity_times_mean_free_path_along_worst_axis_1e-16_ohm_m2": 10.9}, "ground_state": {"method": "r²SCAN", "program": "dft", "energy_above_hull_meV_per_atom": 65, "magnetic_order": "none"}, "notes_on_the_results": {"notes": ["The plasma frequency is 6.46 eV in the ab plane and 6.45 along c, with a root mean square of 6.46. On their own k-mesh, these sums have 0.35 states per eV and atom at the Fermi level.", "The resistivity times λ is 10.9 × 10⁻¹⁶ Ω m² in the ab plane and 10.7 along c, with a harmonic mean of 10.8."]}, "run_times": {"this_property": ["r²SCAN single point with band energies (12 atoms, 245 k-points, bands at 46 k-points): 17 s on 4 vCPUs (Intel Xeon).", "r²SCAN single point with band energies, 8 runs (12 atoms, 245 k-points): from 8 s (bands at 105 k-points) to 43 s (bands at 1,590 k-points) on 16 vCPUs, summing to 2.4 min.", "BoltzTraP2, band interpolation and Boltzmann transport, 5 runs (12 atoms, 6 bands): from 8 s (46 irreducible k-points) to 24 s (1,590 irreducible k-points) on 4 vCPUs (AMD EPYC), summing to 67 s.", "Together these used 43 vCPU-minutes."]}}